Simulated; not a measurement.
{"material": "amorphous SiO₂/largely crystalline HfO₂ with an oxide layer of 50% Ba and 50% Sr", "family": "dipole layers between amorphous silica and largely crystalline hafnia", "design": {"dopant": "Ba", "codopant": "Sr", "share": 50}, "added_cations_1e14_per_cm2": {"Ba": 3.63, "Sr": 3.63}, "method": "Learned potentials made this structure. NEP89 quenched the two films, and PET-MAD relaxed them, and then, with every mass set to 25 u, melted the middle of the stack at 5000 K, held it at 3200 K for 4.5 ps, cooled it to 1400 K in 9 ps and then to 100 K, and relaxed it. r²SCAN at 500 eV (PAW, Γ point, dipole correction) then relaxed it for up to 12 steps, towards 0.12 eV/Å. Atoms tagged 0 stayed where the potentials put them, and those tagged 2 moved as one body. The undoped stacks' and crystalline oxides' values were calculated beforehand in the DFT code, with the same PAW files. A threshold shift is the vacuum step of a blank, which is the same stack with a layer of HfO₂, less this stack's.", "check_against_measurements": "This method missed its check: for six elements, differences between mean shifts were 0.32 V off, where 0.25 was allowed and predicting no change gives 0.44. That supports a large change's direction, and not its size. The other quantities are unchecked. No measured shift was compared for Ba. Measured with Sr alone, in other stacks: the most negative of five caps of unknown dose (Kirsch et al., Applied Physics Letters, 2008), whose shifts were 0.25 to 0.6 V in size (Sivasubramani et al., VLSI Symposium 2007).", "limits": "There is no silicon channel, gate metal or fixed charge, and the layer was put at the interface by hand. The potentials have no explicit long-range electrostatics. PET-MAD's energies favour large dipoles more than r²SCAN's do, so it probably exaggerates differences between layers. The slab's free faces can set its gap. The melt's height is fixed by an assumed volume for each oxide, which the added thickness mostly repeats.", "note": "This is one small glass. Its step scatters from glass to glass by 0.6 to 1.2 V, depending on the layer, so only the mean of many is a prediction. A state's shares are as the DFT code divides it among the atoms, and another division would give other shares.", "zero_of_the_shifts": "The blank only adds HfO₂ to HfO₂, which should shift nothing, yet its vacuum step lies 0.26 ± 0.05 V from that of the stack with no layer, for an unknown cause. So the zero of these shifts is unsure by about that much, and those from the blank were mostly more negative than the measured ones.", "threshold_shift_of_all_cells_V": {"mean": -1.174, "standard_error": 0.09, "cells": 127, "mean_from_the_stack_with_no_layer": -0.912}, "r2SCAN": {"vacuum_step_hafnia_less_silica_eV": 1.585, "slab_gap_eV": 2.579, "highest_filled_state_shares": {"O": 0.95, "Si": 0.0, "Hf": 0.05, "Ba": 0.0, "Sr": 0.0}, "lowest_empty_state_shares": {"O": 0.73, "Si": 0.23, "Hf": 0.02, "Ba": 0.02, "Sr": 0.01}, "threshold_shift_V": -3.203, "largest_force_left_eV_per_angstrom": 0.077, "dopants": {"Ba": {"effective_coordination_number": 5.85, "oxygen_bond_angstrom": 2.676, "share_of_its_oxygens_on_Si": 0.48, "share_of_its_oxygens_on_Hf": 0.65}, "Sr": {"effective_coordination_number": 5.28, "oxygen_bond_angstrom": 2.558, "share_of_its_oxygens_on_Si": 0.19, "share_of_its_oxygens_on_Hf": 0.81}}, "Si_O_Si_bridges": 42, "oxygens_on_one_Si": 12, "O_O_bonds": 0}, "structure_from_the_learned_potentials": {"cell_angstrom": [10.5, 10.5, 29.0], "elements": "O O O O Si O Si O O O O O Si O O Si Si Si O Si Si O O O Si O Si O O Si O O O Si O O O O O Si Si O O Si O O O O O Si Si O O O O O O Si Si O Si O O O Si Si O O Si O O Si O O Hf Hf O O O O O O O O O Hf Hf O Hf O Hf Hf Hf Hf O O Hf O Hf O O O O O O O O Hf Hf O Hf Hf Hf O O O Hf O O O O O O Hf O Hf O O O O O O Hf Hf O O O Hf O O O O Hf Hf O O Ba Sr O O Ba Sr O Ba Ba O Sr O O Sr", "tags": "1011000011011110101110010000111011011111000100010111010000001110010100101121121211222112121112222122121112122222112222212112111112122121111222121111111111111111", "positions_angstrom": [[5.144, 6.166, 10.32], [8.443, 6.073, 7.628], [6.526, 5.133, 12.391], [7.741, 9.227, 18.544], [9.724, 2.888, 8.109], [2.887, 0.908, 7.814], [4.263, 3.494, 6.781], [10.034, 6.24, 5.618], [0.912, 9.227, 9.839], [1.368, 7.413, 11.648], [4.219, 4.968, 6.115], [10.139, 6.519, 9.927], [3.746, 1.719, 8.906], [2.427, 5.691, 10.101], [3.061, 1.669, 10.386], [7.697, 0.242, 5.639], [2.029, 8.665, 10.846], [8.454, 5.959, 5.995], [7.086, 1.715, 10.851], [3.446, 0.718, 11.691], [6.688, 6.082, 11.078], [3.634, 6.554, 7.976], [2.22, 6.694, 5.812], [9.28, 0.41, 11.466], [1.938, 1.7, 6.727], [7.77, 4.581, 5.404], [6.352, 8.117, 5.898], [4.83, 7.526, 5.754], [7.738, 5.395, 10.017], [6.069, 0.611, 10.275], [9.074, 3.043, 11.907], [3.028, 2.708, 6.025], [8.921, 8.803, 8.842], [9.042, 5.619, 9.068], [8.655, 2.882, 6.922], [9.248, 1.99, 9.369], [5.769, 3.094, 13.963], [7.23, 7.523, 11.544], [2.48, 9.881, 11.798], [8.738, 1.807, 10.9], [7.491, 9.409, 8.282], [9.236, 10.458, 5.195], [0.541, 7.594, 7.713], [10.205, 3.895, 12.801], [6.641, 9.567, 5.166], [3.904, 3.24, 8.374], [10.012, 4.357, 8.744], [6.847, 9.806, 9.724], [6.643, 8.289, 7.481], [3.732, 6.594, 9.588], [5.877, 4.688, 13.857], [10.057, 7.715, 18.04], [7.672, 0.173, 7.273], [0.614, 4.782, 11.666], [0.144, 10.117, 7.48], [0.609, 8.67, 5.312], [5.844, 3.1, 6.61], [0.024, 8.908, 8.561], [0.727, 7.261, 6.112], [7.322, 1.73, 5.087], [0.953, 6.07, 10.789], [4.948, 0.155, 11.365], [3.383, 8.113, 10.121], [1.306, 0.767, 5.555], [0.179, 10.134, 5.85], [9.33, 8.93, 18.847], [0.671, 2.4, 7.528], [9.659, 4.895, 13.893], [3.73, 6.478, 6.379], [7.495, 7.1, 5.352], [5.24, 1.139, 8.999], [7.357, 3.101, 5.993], [4.569, 5.091, 20.222], [3.388, 4.253, 16.18], [7.371, 7.036, 23.485], [6.287, 3.194, 19.499], [5.083, 7.961, 15.538], [8.518, 1.786, 23.913], [9.936, 5.388, 20.357], [8.845, 3.537, 22.1], [2.788, 0.803, 18.752], [6.982, 10.425, 16.193], [3.268, 5.282, 23.911], [0.871, 3.533, 21.907], [0.832, 8.785, 23.866], [4.574, 0.183, 19.398], [1.096, 0.881, 17.705], [8.52, 8.784, 23.913], [9.529, 4.058, 18.916], [6.119, 3.538, 21.9], [6.368, 8.681, 16.905], [4.232, 5.936, 15.89], [4.437, 6.947, 19.583], [7.371, 3.536, 23.487], [3.274, 8.789, 23.909], [6.078, 8.787, 23.854], [4.71, 8.788, 22.38], [1.894, 1.75, 16.154], [9.962, 8.786, 22.391], [3.273, 1.786, 23.909], [0.783, 2.851, 13.377], [3.59, 3.536, 22.092], [3.336, 9.835, 14.656], [6.366, 5.264, 15.305], [4.541, 9.465, 17.665], [3.594, 7.036, 22.1], [4.645, 2.051, 20.283], [4.71, 1.788, 22.38], [7.374, 0.035, 23.486], [0.829, 1.787, 23.868], [9.962, 1.787, 22.392], [2.124, 3.534, 23.49], [7.129, 5.345, 17.292], [4.787, 8.833, 20.247], [8.843, 7.039, 22.095], [6.073, 5.287, 23.857], [2.124, 7.036, 23.491], [6.12, 7.034, 21.898], [0.872, 7.039, 21.906], [5.834, 3.715, 17.637], [3.593, 0.039, 22.093], [4.437, 5.55, 13.813], [9.837, 10.44, 18.451], [2.128, 0.036, 23.492], [8.973, 4.639, 17.087], [0.657, 6.814, 19.549], [8.174, 2.401, 19.195], [0.425, 2.562, 18.686], [9.145, 1.613, 16.342], [0.826, 5.29, 23.858], [7.481, 4.893, 19.247], [8.516, 5.289, 23.91], [4.707, 5.286, 22.382], [8.074, 0.852, 17.78], [6.078, 1.789, 23.853], [5.256, 6.586, 17.768], [7.673, 7.217, 16.658], [3.099, 8.887, 16.276], [2.549, 7.001, 15.825], [8.846, 0.036, 22.1], [0.872, 0.035, 21.911], [6.121, 0.035, 21.9], [8.508, 9.151, 12.149], [9.958, 5.289, 22.386], [9.81, 8.918, 13.506], [1.289, 9.63, 16.595], [9.997, 7.259, 15.453], [7.699, 1.454, 14.346], [2.58, 7.236, 19.197], [6.061, 1.16, 18.449], [0.806, 3.991, 15.975], [2.49, 3.438, 19.814], [0.864, 5.172, 18.414], [3.068, 3.88, 12.382], [4.992, 8.483, 13.13], [9.949, 8.548, 20.279], [1.235, 0.445, 14.183], [7.112, 9.94, 13.123], [3.292, 1.53, 13.005], [4.392, 2.142, 16.116]]}, "structure_after_r2SCAN": {"cell_angstrom": [10.5, 10.5, 29.0], "elements": "O O O O Si O Si O O O O O Si O O Si Si Si O Si Si O O O Si O Si O O Si O O O Si O O O O O Si Si O O Si O O O O O Si Si O O O O O O Si Si O Si O O O Si Si O O Si O O Si O O Hf Hf O O O O O O O O O Hf Hf O Hf O Hf Hf Hf Hf O O Hf O Hf O O O O O O O O Hf Hf O Hf Hf Hf O O O Hf O O O O O O Hf O Hf O O O O O O Hf Hf O O O Hf O O O O Hf Hf O O Ba Sr O O Ba Sr O Ba Ba O Sr O O Sr", "tags": "1011000011011110101110010000111011011111000100010111010000001110010100101121121211222112121112222122121112122222112222212112111112122121111222121111111111111111", "positions_angstrom": [[5.111, 6.085, 10.257], [8.443, 6.073, 7.628], [6.574, 5.104, 12.308], [7.368, 8.971, 18.411], [9.724, 2.888, 8.109], [2.887, 0.908, 7.814], [4.263, 3.494, 6.781], [10.034, 6.24, 5.618], [0.902, 9.194, 9.836], [1.342, 7.362, 11.641], [4.219, 4.968, 6.115], [10.098, 6.514, 9.928], [3.716, 1.727, 8.938], [2.364, 5.648, 10.061], [3.035, 1.675, 10.415], [7.697, 0.242, 5.639], [2.008, 8.608, 10.843], [8.454, 5.959, 5.995], [7.03, 1.691, 10.797], [3.389, 0.693, 11.719], [6.656, 6.015, 10.985], [3.634, 6.554, 7.976], [2.22, 6.694, 5.812], [9.23, 0.405, 11.419], [1.938, 1.7, 6.727], [7.77, 4.581, 5.404], [6.352, 8.117, 5.898], [4.83, 7.526, 5.754], [7.692, 5.301, 9.931], [6.009, 0.575, 10.279], [8.945, 3.083, 11.761], [3.028, 2.708, 6.025], [8.919, 8.814, 8.839], [9.023, 5.598, 9.071], [8.655, 2.882, 6.922], [9.218, 1.953, 9.314], [5.566, 3.021, 13.611], [7.21, 7.469, 11.355], [2.435, 9.854, 11.737], [8.676, 1.788, 10.84], [7.491, 9.409, 8.282], [9.236, 10.458, 5.195], [0.541, 7.594, 7.713], [10.051, 3.843, 12.731], [6.641, 9.567, 5.166], [3.904, 3.24, 8.374], [10.012, 4.357, 8.744], [6.814, 9.788, 9.706], [6.643, 8.289, 7.481], [3.689, 6.528, 9.59], [5.765, 4.607, 13.659], [9.705, 7.438, 17.883], [7.672, 0.173, 7.273], [0.526, 4.739, 11.648], [0.144, 10.117, 7.48], [0.609, 8.67, 5.312], [5.844, 3.1, 6.61], [0.024, 8.908, 8.561], [0.727, 7.261, 6.112], [7.322, 1.73, 5.087], [0.912, 6.019, 10.79], [4.89, 0.141, 11.367], [3.362, 8.05, 10.126], [1.306, 0.767, 5.555], [0.179, 10.134, 5.85], [8.969, 8.668, 18.669], [0.671, 2.4, 7.528], [9.513, 4.857, 13.811], [3.73, 6.478, 6.379], [7.495, 7.1, 5.352], [5.19, 1.102, 8.993], [7.357, 3.101, 5.993], [4.239, 4.764, 20.007], [3.127, 3.99, 15.404], [6.992, 6.752, 23.295], [5.854, 2.983, 19.323], [4.759, 7.708, 15.397], [8.14, 1.502, 23.722], [9.53, 5.149, 20.163], [8.466, 3.253, 21.91], [2.386, 0.483, 18.705], [6.619, 10.162, 15.995], [2.89, 4.998, 23.72], [0.492, 3.249, 21.717], [0.453, 8.501, 23.675], [4.222, -0.088, 19.251], [0.78, 0.588, 17.595], [8.141, 8.5, 23.723], [9.151, 3.775, 18.781], [5.74, 3.254, 21.71], [6.018, 8.46, 16.799], [3.994, 5.703, 15.686], [4.09, 6.657, 19.445], [6.992, 3.252, 23.296], [2.896, 8.505, 23.719], [5.699, 8.503, 23.664], [4.332, 8.504, 22.189], [1.62, 1.514, 16.089], [9.583, 8.502, 22.2], [2.895, 1.502, 23.718], [0.521, 2.708, 13.312], [3.211, 3.252, 21.902], [3.026, 9.536, 14.459], [6.172, 5.007, 15.174], [4.162, 9.26, 17.474], [3.216, 6.753, 21.91], [4.263, 1.788, 20.088], [4.331, 1.504, 22.189], [6.995, -0.249, 23.296], [0.451, 1.504, 23.677], [9.583, 1.503, 22.202], [1.745, 3.251, 23.299], [6.811, 5.143, 17.165], [4.429, 8.554, 20.047], [8.464, 6.755, 21.904], [5.695, 5.003, 23.667], [1.745, 6.752, 23.3], [5.742, 6.751, 21.708], [0.494, 6.755, 21.716], [5.4, 3.546, 17.438], [3.215, -0.245, 21.902], [4.412, 5.592, 13.571], [9.466, 10.156, 18.183], [1.75, -0.248, 23.301], [8.654, 4.434, 16.97], [0.306, 6.548, 19.411], [7.768, 2.156, 19.025], [0.035, 2.259, 18.492], [8.681, 1.473, 16.18], [0.447, 5.006, 23.668], [7.106, 4.635, 19.096], [8.137, 5.005, 23.719], [4.329, 5.002, 22.191], [7.69, 0.633, 17.613], [5.699, 1.505, 23.663], [4.907, 6.348, 17.605], [7.329, 7.012, 16.501], [2.776, 8.607, 16.091], [2.272, 6.691, 15.702], [8.468, -0.248, 21.91], [0.494, -0.249, 21.72], [5.743, -0.249, 21.71], [8.428, 9.092, 11.972], [9.579, 5.005, 22.195], [9.687, 8.801, 13.34], [0.97, 9.374, 16.386], [9.693, 7.112, 15.322], [7.379, 1.341, 14.2], [2.24, 6.941, 19.044], [5.668, 0.929, 18.233], [0.519, 3.783, 15.921], [2.09, 3.138, 19.696], [0.578, 4.861, 18.327], [2.859, 3.788, 12.677], [4.889, 8.35, 13.046], [9.604, 8.317, 20.095], [0.968, 0.258, 14.056], [7.003, 9.838, 12.921], [3.186, 1.398, 13.086], [4.082, 1.868, 15.893]]}, "run_times": ["melt and quench of 2 cells with the learned potential PET-MAD, 64 runs (160 atoms): 2,020 to 5,320 s each on 4 vCPUs (AMD EPYC, Intel Xeon).", "r²SCAN relaxation, 127 runs (160 atoms): 115 to 1,219 s each on 16 vCPUs (AMD EPYC, Intel Xeon).", "HSE06 single point, 4 runs (160 atoms): 393 to 486 s each on 16 vCPUs (AMD EPYC)."]}